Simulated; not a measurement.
{"formula": "La4PtIn", "space_group": "F-43m", "property": "relaxed structure and formation energy", "method": {"name": "r²SCAN", "program": "dft", "known_error": "On alloys and other crystals with few anions or none in our tests, it missed measured formation enthalpies by 0.05 eV per atom and volumes by 1.5% on average. Its competing phases and elements may have used any of our builds. Put on one zero, their energies agreed within 0.13 meV per atom in nine of ten, but about one magnetic run in fifty ended in another state."}, "notes": ["A learned potential took the relaxation's first steps, and DFT finished it. No distortion of lower symmetry was looked for, except any that an order of spins or orbitals brings, so the crystal may be unstable against one.", "The values with spin–orbit coupling rest on a further run, with no atom moved and the spins started along c. All the others leave it out.", "The hull is built from a list of measured and predicted phases of these elements, in the same method. Most of those were relaxed by a learned potential and then loosely by DFT, which in a few left the potential's cell as it was.", "In our tests the cohesive energies of 22 transition metals missed by 0.4 eV per atom on average, and a compound carries its elements' errors in proportion.", "The states at the Fermi level are averaged over about 0.1 eV.", "A label such as La1 counts that element's sites, in the structure's order.", "The formation energy is relative to double hcp La, fcc Pt and tetragonal In.", "Our list of phases has no other structure of this formula, so none was compared."], "caution": "Some of these results are doubtful; see the notes after them.", "values": {"formation_energy_eV_per_atom": -0.699, "energy_above_hull_meV_per_atom": 13, "cohesive_energy_eV_per_atom": 4.67, "band_gap_eV": 0.0, "states_at_fermi_level_per_eV_per_atom": 0.96, "unenhanced_sommerfeld_coefficient_mJ_per_K2_per_mol_of_atoms": 2.26, "density_g_per_cm3": 7.64, "volume_Å3_per_atom": 31.34, "magnetic_order": "ferromagnetic", "kind_of_order_is_decided_in_this_method": true, "net_moment_μB_per_formula_unit": 0.97, "formation_energy_with_spin_orbit_eV_per_atom": -0.693, "band_gap_with_spin_orbit_eV": 0.0, "states_at_fermi_level_with_spin_orbit_per_eV_per_atom": 0.98, "dimensions_of_bonding": 3, "is_polar": false, "nearest_neighbours_Å": {"La–Pt": 3.0, "In–In": 3.24, "La–In": 3.49}, "neighbours": {"La1": "3 Pt at 3.00 Å, 3 In at 3.62 Å and 6 La (3 at 3.70 and 3 at 3.79 Å)", "La2": "2 In at 3.49 Å, 2 Pt at 3.70 Å and 10 La (2 at 3.70, 4 at 3.80 and 4 at 3.81 Å)", "La3": "2 Pt at 3.00 Å (150° apart), 2 In at 3.62 Å and 10 La (2 at 3.79, 4 at 3.81 and 4 at 4.01 Å)", "Pt": "9 La (6 at 3.00 and 3 at 3.70 Å)", "In": "3 In at 3.24 Å and 9 La (3 at 3.49 and 6 at 3.62 Å) [icosahedron]"}, "lowest_mixture_of_other_formulas": [{"formula": "La7Pt3", "space_group": "P6_3mc", "share_of_atoms": 0.556, "formation_energy_eV_per_atom": -0.844, "structure_is_from": "the Materials Project"}, {"formula": "La5In3", "space_group": "I4/mcm", "share_of_atoms": 0.444, "formation_energy_eV_per_atom": -0.547, "structure_is_by_analogy": true}], "energy_above_that_mixture_meV_per_atom": 13}, "structure": {"cell": {"a": 14.437}, "sites": [["La", "16e", 0.0995, 0.0995, 0.0995], ["La", "24f", 0.3139, 0, 0], ["La", "24g", 0.5538, 0.25, 0.25], ["Pt", "16e", 0.8921, 0.8921, 0.8921], ["In", "16e", 0.3293, 0.3293, 0.3293]], "relaxed_in": "r²SCAN", "before_relaxation": {"source": "a calculated one from the Alexandria database", "space_group": "F-43m", "cell": {"a": 14.431}, "sites": [["La", "16e", 0.0998, 0.0998, 0.0998], ["La", "24f", 0.3136, 0, 0], ["La", "24g", 0.5541, 0.25, 0.25], ["Pt", "16e", 0.8923, 0.8923, 0.8923], ["In", "16e", 0.3299, 0.3299, 0.3299]]}}, "notes_on_the_results": {"notes": ["The relaxed crystal is itself among the listed phases, one from Alexandria.", "DFT often gives a metal weak moments that the real one lacks, so this one's may not be real."]}, "run_times": {"relaxation_and_ground_state": ["The learned potential PET-MAD, first guess at the structure, which DFT may not use (24 atoms): 11 s on 4 vCPUs (AMD EPYC).", "r²SCAN single point, 2 runs (24 atoms): 35 s (16 k-points, spin-polarised) and 71 s (4×4×4 k-mesh, light settings) on 4 vCPUs.", "r²SCAN single point, 13 runs (spin-polarised): from 21 s to 7.2 min (both of those: 24 atoms, 4×4×4 k-mesh, light settings) on 16 vCPUs, summing to 27 min.", "r²SCAN relaxation (24 atoms, 4×4×4 k-mesh, spin-polarised, 6 steps): 94 s on 16 vCPUs (AMD EPYC).", "r²SCAN single point with band energies (24 atoms, 128 k-points, bands at 32 k-points, spin-polarised): 71 s on 16 vCPUs (AMD EPYC).", "r²SCAN single point with density of states (24 atoms, 3×3×3 k-mesh, 6×6×6 k-mesh for the density of states, spin-polarised): 40 s on 16 vCPUs (AMD EPYC).", "r²SCAN+SOC single point with density of states (24 atoms, 3×3×3 k-mesh, 6×6×6 k-mesh for the density of states): 9.6 min on 16 vCPUs (Intel Xeon).", "Together these used 11 vCPU-hours."]}}